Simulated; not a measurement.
{"formula": "Hf5AlPb2", "space_group": "I4/mcm", "property": "plasma frequency and Fermi velocity", "method": {"name": "r²SCAN", "program": "The DFT code and BoltzTraP2 26.3.1", "known_error": "In our tests on 28 metals, its plasma frequencies missed the measured ones by 13% in the median and were mostly too high, most of all in the magnets Fe and FeSn, at 1.7 and 2.6 times the measured."}, "notes": ["BoltzTraP2 interpolated the bands from 430 irreducible k-points. The sums over the Fermi surface are at 300 K, without spin–orbit coupling. The plasma frequency is Drude's, unscreened. All electrons are taken to have one mean free path λ, which isn't calculated. Correlations that make electrons heavier are left out."], "structure": {"cell": {"a": 11.136, "c": 5.553}, "sites": [["Hf", "4b", 0, 0.5, 0.25], ["Hf", "16k", 0.0745, 0.213, 0], ["Al", "4a", 0, 0, 0.25], ["Pb", "8h", 0.1656, 0.6656, 0]], "relaxed_in": "r²SCAN", "starting_structure": "a calculated one from the Materials Cloud three-dimensional crystals database, as copied in the data set Massive Atomic Diversity"}, "values": {"plasma_frequency_eV": 2.35, "rms_fermi_velocity_1e5_m_per_s": 2.41, "resistivity_times_mean_free_path_1e-16_ohm_m2": 23.8, "lowest_plasma_frequency_eV": 1.84, "highest_plasma_frequency_eV": 3.12, "resistivity_times_mean_free_path_along_best_axis_1e-16_ohm_m2": 15.0, "resistivity_times_mean_free_path_along_worst_axis_1e-16_ohm_m2": 33.9}, "ground_state": {"method": "r²SCAN", "program": "dft", "energy_above_hull_meV_per_atom": 0, "magnetic_order": "none"}, "notes_on_the_results": {"notes": ["The plasma frequency is 1.84 eV in the ab plane and 3.12 along c, with a root mean square of 2.35. On their own k-mesh, these sums have 0.78 states per eV and atom at the Fermi level.", "The resistivity times λ is 33.9 × 10⁻¹⁶ Ω m² in the ab plane and 15.0 along c, with a harmonic mean of 23.8."]}, "run_times": {"this_property": ["r²SCAN single point with band energies, 7 runs (16 atoms, 160 k-points): from 14 s (bands at 42 k-points) to 65 s (bands at 320 k-points) on 16 vCPUs (AMD EPYC), summing to 5.1 min.", "BoltzTraP2, band interpolation and Boltzmann transport, 4 runs (16 atoms): from 3 s (7 bands, 42 irreducible k-points) to 5 s (8 bands, 430 irreducible k-points) on 4 vCPUs (AMD EPYC), summing to 15 s.", "Together these used 83 vCPU-minutes."]}}